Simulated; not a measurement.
{"formula": "Li7VAs4", "space_group": "C2/c", "property": "effective masses", "method": {"name": "r²SCAN without spin–orbit coupling or phonons, as the bare bands' conductivity masses, averaged over each edge's carriers at 300 K", "program": "The DFT code and BoltzTraP2 26.3.1", "known_error": "In our tests against HSE06 with spin–orbit coupling, r²SCAN's mean masses were 8% off for the electrons of 12 semiconductors and 13% off for the holes of nine, which were mostly too light."}, "notes": ["A carrier's mass is the harmonic mean over directions.", "The distance to the next band is the least at one k-point, among the states within 0.1 eV of the edge.", "Coordinates of k are in the reciprocal axes of the conventional cell.", "The remaining notes are on the crystal's structure and ground state.", "The gap in r²SCAN is typically 20 to 30% too narrow, by our tests."], "structure": {"cell": {"a": 13.306, "b": 6.031, "c": 11.94, "beta": 116.71}, "sites": [["Li", "4e", 0, 0.2387, 0.25], ["Li", "8f", 0.0009, 0.2503, 0.0083], ["Li", "8f", 0.2404, 0.2272, 0.1212], ["Li", "8f", 0.2502, 0.2738, 0.6241], ["V", "4e", 0, 0.7391, 0.25], ["As", "8f", 0.1171, 0.0392, 0.6941], ["As", "8f", 0.1163, 0.4828, 0.923]], "relaxed_in": "r²SCAN", "starting_structure": "a calculated one from the Materials Project"}, "values": {"electron_mass_mₑ": 2.6, "electron_masses_by_direction_mₑ": {"along b": 2.1, "at 9° from c": 2.1, "at 9° from the normal to the bc plane": 4.6}, "electron_density_of_states_mass_mₑ": 3.9, "effective_density_of_conduction_states_at_300_K_per_cm3": 1.9e+20, "conduction_bottom_at": "near k = (1, 0.08, 0)", "distance_to_the_next_conduction_band_eV": 0.0, "hole_mass_mₑ": 1.3, "hole_masses_by_direction_mₑ": {"along b": 0.76, "at 6° from a": 1.9, "at 6° from the normal to the ab plane": 2.4}, "hole_density_of_states_mass_mₑ": 2.8, "effective_density_of_valence_states_at_300_K_per_cm3": 1.2e+20, "valence_top_at": "zone-boundary point k = (0.5, 0.5, −0.5)", "distance_to_the_next_valence_band_eV": 0.03}, "ground_state": {"method": "r²SCAN", "program": "dft", "energy_above_hull_meV_per_atom": 0, "magnetic_order": "none"}, "run_times": {"this_property": ["r²SCAN single point with band energies, 6 runs (24 atoms, 24 k-points): from 11 s (bands at 46 k-points) to 67 s (bands at 320 k-points) on 16 vCPUs (Intel Xeon), summing to 4.1 min.", "r²SCAN single point with band energies (24 atoms, 24 k-points, bands at 2 k-points): 8 s on 4 vCPUs (AMD EPYC).", "BoltzTraP2, band interpolation and Boltzmann transport (24 atoms, 8 bands, 591 irreducible k-points): 26 s on 4 vCPUs (AMD EPYC).", "Together these used 68 vCPU-minutes."]}}